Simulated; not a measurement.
{"formula": "CaIrB", "space_group": "P-6m2", "property": "Mössbauer parameters", "of": {"nucleus": "193Ir"}, "method": {"name": "r²SCAN", "program": "dft", "known_error": "These runs use's own PAW data, which differ from the ground state's."}, "notes": ["Spin–orbit coupling is left out, which can move the gradients at and beside Ir. In our tests it moved some heavy elements' by next to nothing, and Bi's in Bi₂Se₃ by over half."], "caution": "Some of these results are doubtful; see the notes after them.", "values": {"sites": {"Ir": {"isomer_shift_mm_per_s": 2.35, "quadrupole_splitting_mm_per_s": 0.25}}}, "structure": {"cell": {"a": 3.578, "c": 4.536}, "sites": [["Ca", "1a", 0, 0, 0], ["Ir", "1d", "1/3", "2/3", 0.5], ["B", "1f", "2/3", "1/3", 0.5]], "relaxed_in": "r²SCAN", "starting_structure": "a calculated one from the Alexandria database"}, "ground_state": {"method": "r²SCAN", "program": "dft", "energy_above_hull_meV_per_atom": 40, "magnetic_order": "none"}, "notes_on_the_results": {"notes": ["The parameters are for atoms at rest. Velocities are for the γ ray of 73 keV. The splitting has the sign of eQVzz, for the ground level's tabulated quadrupole moment Q of +751 mb (Stone, IAEA, INDC(NDS)-0833, 2021).", "At Ir, a coarser mesh of k-points changes the quadrupole splitting by 0.07 mm/s.", "So its gradient, in 10²¹ V/m², isn't given as a value: Vzz = +1.61 along c and η = 0.", "By Löwdin's projections in the DFT code, Ir's d orbitals hold 7.96 electrons, and dxy + dx²−y² − (dxz + dyz)/2 − dz² is −0.46, with z along the axis of Vzz. These counts move charge from anions to cations, so they compare only between sites with like neighbours, and to about 0.03 electron. A positive imbalance makes Vzz more positive, but uneven p orbitals, which aren't counted, often outweigh it.", "The isomer shift is against Ir metal, from the density at the nucleus by a straight line that is fitted to the measured shifts of 7 sites. So few sites make the known error itself unsure, and five of them are complex ions, which we calculated in salts of our own choice.", "The remaining notes are on the crystal's structure and ground state.", "Another structure of this formula, one from Alexandria in space group Cmce, lies 23 meV per atom below the crystal."]}, "run_times": {"this_property": ["r²SCAN single point with electric field gradients (3 atoms, 24,025 k-points): 38 s on 4 vCPUs (Intel Xeon).", "r²SCAN single point with electric field gradients on a coarser k-mesh as a check (3 atoms, 9,522 k-points): 31 s on 4 vCPUs (Intel Xeon).", "r²SCAN single point (3 atoms, 5,415 k-points): 29 s on 4 vCPUs (Intel Xeon).", "Together these used 6.5 vCPU-minutes."]}}